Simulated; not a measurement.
{"formula": "Pt12Ga3Ge", "space_group": "P4/mmm", "property": "relaxed structure and formation energy", "method": {"name": "r²SCAN", "program": "our DFT code", "known_error": "On alloys and other crystals with few anions or none in our tests, it missed measured formation enthalpies by 0.05 eV per atom and volumes by 1.5% on average. Its competing phases and elements may have used any of our builds. Put on one zero, their energies agreed within 0.13 meV per atom in nine of ten, but about one magnetic run in fifty ended in another state."}, "notes": ["A learned potential took the relaxation's first steps, and DFT finished it. No distortion of lower symmetry was looked for, except any that an order of spins or orbitals brings, so the crystal may be unstable against one.", "The values with spin–orbit coupling rest on a further run, with no atom moved. All the others leave it out. In our tests on six compounds, our DFT code and VASP differed by 0.01 eV per atom on average in the coupling's effect on the formation energy.", "The hull is built from a list of measured and predicted phases of these elements, in the same method. Most of those were relaxed by a learned potential and then loosely by DFT, which in a few left the potential's cell as it was.", "In our tests the cohesive energies of 22 transition metals missed by 0.4 eV per atom on average, and a compound carries its elements' errors in proportion.", "The states at the Fermi level are averaged over about 0.1 eV.", "A label such as Pt1 counts that element's sites, in the structure's order.", "The formation energy is relative to fcc Pt, α-Ga and diamond Ge.", "Our list of phases has no other structure of this formula, so none was compared."], "values": {"formation_energy_eV_per_atom": -0.413, "energy_above_hull_meV_per_atom": 27, "cohesive_energy_eV_per_atom": 5.45, "band_gap_eV": 0.0, "states_at_fermi_level_per_eV_per_atom": 0.53, "unenhanced_sommerfeld_coefficient_mJ_per_K2_per_mol_of_atoms": 1.26, "density_g_per_cm3": 18.17, "volume_Å3_per_atom": 14.98, "magnetic_order": "none", "formation_energy_with_spin_orbit_eV_per_atom": -0.384, "band_gap_with_spin_orbit_eV": 0.0, "states_at_fermi_level_with_spin_orbit_per_eV_per_atom": 0.46, "dimensions_of_bonding": 3, "is_polar": false, "nearest_neighbours_Å": {"Pt–Ga": 2.73, "Pt–Pt": 2.76, "Pt–Ge": 2.77}, "neighbours": {"Pt1, Pt3 and Pt4": "8 Pt at 2.76 to 2.77 Å and 4 Ga at 2.73 to 2.77 Å [cuboctahedron]", "Pt2": "4 Ge at 2.77 Å and 8 Pt at 2.78 Å [cuboctahedron]", "Pt5": "8 Pt (2 at 2.76, 4 at 2.77 and 2 at 2.78 Å), 2 Ge at 2.78 Å and 2 Ga at 2.79 Å [cuboctahedron]", "Ga1 and Ga2": "12 Pt at 2.73 to 2.79 Å [cuboctahedron]", "Ge": "12 Pt (4 at 2.77 and 8 at 2.78 Å) [cuboctahedron]"}, "shortest_distances_of_other_pairs_Å": {"Ga–Ga": 3.86, "Ge–Ge": 3.91, "Ga–Ge": 3.97}, "lowest_mixture_of_other_formulas": [{"formula": "Pt3Ga", "space_group": "P4/mbm", "share_of_atoms": 0.75, "formation_energy_eV_per_atom": -0.48, "structure_is_from": "the Materials Project"}, {"formula": "Pt2Ge", "space_group": "I4/mmm", "share_of_atoms": 0.188, "formation_energy_eV_per_atom": -0.428, "structure_is_by_analogy": true}, {"formula": "Pt", "share_of_atoms": 0.062}], "energy_above_that_mixture_meV_per_atom": 27}, "structure": {"cell": {"a": 3.911, "c": 15.668}, "sites": [["Pt", "1a", 0, 0, 0], ["Pt", "1b", 0, 0, 0.5], ["Pt", "2g", 0, 0, 0.2497], ["Pt", "4i", 0, 0.5, 0.1246], ["Pt", "4i", 0, 0.5, 0.3737], ["Ga", "1c", 0.5, 0.5, 0], ["Ga", "2h", 0.5, 0.5, 0.2464], ["Ge", "1d", 0.5, 0.5, 0.5]], "relaxed_in": "r²SCAN", "before_relaxation": {"source": "a calculated one from the Alexandria database", "space_group": "P4/mmm", "cell": {"a": 3.952, "c": 15.782}, "sites": [["Pt", "1a", 0, 0, 0], ["Pt", "1b", 0, 0, 0.5], ["Pt", "2g", 0, 0, 0.2498], ["Pt", "4i", 0, 0.5, 0.1247], ["Pt", "4i", 0, 0.5, 0.3738], ["Ga", "1c", 0.5, 0.5, 0], ["Ga", "2h", 0.5, 0.5, 0.2466], ["Ge", "1d", 0.5, 0.5, 0.5]]}}, "notes_on_the_results": {"notes": ["The relaxed crystal is itself among the listed phases, one from Alexandria.", "No lower state came from starting with parallel spins."]}, "run_times": {"relaxation_and_ground_state": ["The learned potential PET-MAD, first guess at the structure, which DFT may not use (16 atoms): 19 s on 4 vCPUs (AMD EPYC).", "Our DFT code, r²SCAN single point, 2 runs (16 atoms): 16 s (32 k-points, spin-polarised) and 16 s (243 k-points, light settings) on 4 vCPUs (Intel Xeon).", "Our DFT code, r²SCAN single point, 3 runs (16 atoms): from 9 s (243 k-points, spin-polarised, light settings) to 26 s (864 k-points) on 16 vCPUs, summing to 51 s.", "Our DFT code, r²SCAN relaxation (16 atoms, 196 k-points, 5 steps): 17 s on 16 vCPUs (Intel Xeon).", "Our DFT code, r²SCAN single point with band energies (16 atoms, 196 k-points, bands at 111 k-points): 14 s on 16 vCPUs (Intel Xeon).", "Our DFT code, r²SCAN single point with density of states (16 atoms, 98 k-points, 784-point k-mesh for the density of states): 7 s on 16 vCPUs (AMD EPYC).", "Our DFT code, r²SCAN+SOC single point with density of states (16 atoms, 98 k-points, 784-point k-mesh for the density of states): 42 s on 16 vCPUs (Intel Xeon).", "Together these used 38 vCPU-minutes."]}}